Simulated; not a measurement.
{"formula": "GdAgOSe", "space_group": "P4bm", "property": "Bader charges", "method": {"name": "r²SCAN, with Bader's analysis of the density", "program": "our DFT code", "known_error": "In our tests on over 100 crystals, our DFT code's and VASP's mean charges of an element differed by 0.01 e in the median, and by about 0.3 e at most, in perchlorates, where our DFT code's match a calculation with all the electrons."}, "notes": ["A Bader charge is not an oxidation state: in a salt it's usually smaller, and in an alloy it also counts how the atoms share the space.", "Our own script averages the atoms' charges, and gives any maximum of the density on a bond between two like atoms of a non-metal or metalloid to those atoms.", "The remaining notes are on the crystal's structure and ground state.", "The gap in r²SCAN is typically 20 to 30% too narrow, by our tests.", "r²SCAN can choose the wrong magnetic order, or give one to a crystal that really has none."], "values": {"mean_charges_e": {"Ag": 0.25, "Gd": 2.08, "O": -1.36, "Se": -0.97}, "mean_basin_volumes_Å3": {"Ag": 18.6, "Gd": 15.8, "O": 12.6, "Se": 28.0}}, "structure": {"cell": {"a": 5.6, "c": 9.557}, "sites": [["Ag", "4c", 0.1892, 0.6892, 0], ["Gd", "2a", 0, 0, 0.3898], ["Gd", "2b", 0.5, 0, 0.6276], ["O", "4c", 0.2495, 0.7495, 0.5109], ["Se", "2a", 0, 0, 0.8045], ["Se", "2b", 0.5, 0, 0.2241]], "relaxed_in": "r²SCAN", "starting_structure": "a calculated one from the Open Quantum Materials Database"}, "ground_state": {"method": "r²SCAN", "program": "our DFT code", "energy_above_hull_meV_per_atom": 1, "magnetic_order": "ferrimagnetic"}, "notes_on_the_results": {"notes": ["The remaining notes are on the crystal's structure and ground state.", "The crystal's relaxation began in space group Pba2 with 16 atoms in the primitive cell, and ended within 0.03 Å of the higher symmetry of space group P4bm.", "Its opposed Gd moments are equal, as in an antiferromagnet, and it counts as ferrimagnetic only because no symmetry relates their sites."]}, "run_times": {"this_property": ["Our DFT code, r²SCAN single point with Bader charges (16 atoms, 128 k-points, spin-polarised): 4.2 min on 4 vCPUs (Intel Xeon)."]}}